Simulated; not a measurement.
{"formula": "LaCuO3", "space_group": "R-3c", "property": "effective masses", "method": {"name": "r²SCAN without spin–orbit coupling or phonons, as the bare bands' conductivity masses, averaged over each edge's carriers at 300 K", "program": "The DFT code and BoltzTraP2 26.3.1", "known_error": "We have no test on magnets, whose masses depend strongly on the functional."}, "notes": ["A carrier's mass is the harmonic mean over directions.", "The distance to the next band is the least at one k-point, among the states within 0.1 eV of the edge.", "The moments are held in their order, which a real crystal may have lost at 300 K. Another order, even of nearly the same energy, can halve or double a heavy mass.", "Coordinates of k are in the reciprocal axes of the conventional cell.", "The remaining notes are on the crystal's structure and ground state.", "The measured crystal that matches it was made under high pressure, and may be only metastable at normal pressure.", "r²SCAN can choose the wrong magnetic order, or give one to a crystal that really has none."], "caution": "Some of these results are doubtful; see the notes after them.", "values": {"electron_mass_mₑ": 1.3, "electron_masses_by_direction_mₑ": {"in the ab plane": 1.4, "along c": 1.1}, "electron_density_of_states_mass_mₑ": 4.2, "effective_density_of_conduction_states_at_300_K_per_cm3": 2.2e+20, "conduction_bottom_at": "near k = (0, 0.43, 0.87)", "distance_to_the_next_conduction_band_of_its_spin_eV": 1.28, "hole_mass_mₑ": 0.61, "hole_masses_by_direction_mₑ": {"in the ab plane": 0.58, "along c": 0.68}, "hole_density_of_states_mass_mₑ": 2.8, "effective_density_of_valence_states_at_300_K_per_cm3": 1.2e+20, "valence_top_at": "zone-boundary point k = (0.5, 0, 0.5)", "distance_to_the_next_valence_band_of_its_spin_eV": 0.01}, "structure": {"cell": {"a": 5.495, "c": 13.177}, "sites": [["La", "6a", 0, 0, 0.25], ["Cu", "6b", 0, 0, 0], ["O", "18e", 0.4471, 0, 0.25]], "relaxed_in": "r²SCAN", "starting_structure": "a measured one from the Crystallography Open Database"}, "ground_state": {"method": "r²SCAN", "program": "dft", "energy_above_hull_meV_per_atom": 0, "magnetic_order": "antiferromagnetic"}, "notes_on_the_results": {"notes": ["HSE06 puts the conduction bottom at zone-boundary point k = (0, 0.5, 1), so the electrons' masses may differ from these.", "The gap of these bands, 0.45 eV, is well under HSE06's, 1.74, but HSE06 can overstate the gaps of such compounds, so either may be the nearer.", "The real crystal may be a metal, without these band edges.", "The remaining notes are on the crystal's structure and ground state.", "Without a U, the gap in r²SCAN of a compound with moments on an open d shell can be several times too narrow."]}, "run_times": {"this_property": ["r²SCAN single point with band energies, 5 runs (10 atoms, 7×7×7 k-mesh, spin-polarised): from 13 s (bands at 288 k-points) to 45 s (bands at 320 k-points) on 16 vCPUs, summing to 2.2 min.", "r²SCAN single point with band energies (10 atoms, 7×7×7 k-mesh, bands at 1 k-point, spin-polarised): 24 s on 4 vCPUs (AMD EPYC).", "BoltzTraP2, band interpolation and Boltzmann transport (10 atoms, 8 bands, 602 irreducible k-points): 10 s on 4 vCPUs (AMD EPYC).", "Together these used 37 vCPU-minutes."]}}